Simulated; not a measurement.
{"formula": "SrP2O6", "space_group": "P2_1/c", "property": "lattice thermal conductivity", "of": {"temperature_K": 600}, "method": {"name": "the phonons' Boltzmann equation with three-phonon, four-phonon and isotope scattering, and wave-like tunnelling between branches, on forces from r²SCAN", "program": "The DFT code, phono3py 4.13 and FourPhonon 1.3, with our own scripts for the force constants", "known_error": "In our test of r²SCAN near 300 K on 7 crystals with such strongly damped phonons, it was typically a factor of 1.4 from the measured value, and mostly too low."}, "notes": ["The crystal is taken as perfectly ordered, and any mixing of its elements on one kind of site, as in a solid solution, would usually lower the conductivity, and greatly if their masses differ widely.", "The conductivity is a mean over directions, for the perfect lattice as it is at 0 K, whether or not that survives to this temperature.", "The force constants were fitted to the forces in 70 randomly displaced supercells, with Born charges found by perturbation theory with r²SCAN.", "The strongest bonds set the cubic forces' share, which says little of a loosely held atom.", "The carriers' medians are weighted by the heat that each mode carries, and that of the free path needn't be the product of the other two. These medians follow whichever modes still carry the heat, so more scattering can raise them.", "Branches are counted from the lowest at each wavevector.", "The phonons' mesh has 135 wavevectors, and a listed mode's share of the heat is that of all its equivalent wavevectors together. The modes nearest Γ also stand for the longer waves that the mesh misses, so their shares, and those of the lowest frequencies, depend on the mesh. The four-phonon rates are sampled at random, so the lifetime and share of a mode that is scattered mostly that way can be far off.", "Tunnelling between branches is in the conductivity, and is left out of the shares of the heat and of the medians.", "An element's sites are numbered in the order in which the structure lists them.", "Wavevectors q are in the reciprocal axes of the conventional cell.", "The remaining notes are on the crystal's structure and ground state.", "The gap in r²SCAN is typically 20 to 30% too narrow, by our tests."], "caution": "Some of these results are doubtful; see the notes after them.", "values": {"conductivity_W_per_m_K": 1.2, "conductivity_by_axis_W_per_m_K": {"a": 1.7, "b": 0.89, "c": 0.94}, "isotopically_pure_conductivity_W_per_m_K": 1.2, "conductivity_in_100_nm_grains_W_per_m_K": 1.1, "conductivity_by_axis_within_one_100_nm_grain_W_per_m_K": {"a": 1.7, "b": 0.85, "c": 0.87}, "frequency_below_which_heat_is_carried_in_100_nm_grains_cm-1": {"50%": 95, "90%": 784}, "percent_of_heat_by_the_lowest_three_branches_in_100_nm_grains": 39, "lattice_thermal_diffusivity_mm2_per_s": 0.48, "isochoric_heat_capacity_MJ_per_m3_K": 2.48, "heat_carriers": {"median_free_path_nm": 1.6, "median_speed_km_per_s": 2.2, "median_lifetime_ps": 0.86, "percent_of_heat_capacity_that_carries_half_the_heat": 2.4}, "frequency_below_which_heat_is_carried_cm-1": {"50%": 80, "90%": 732}, "percent_of_heat_by_frequency_cm-1": {"0 to 100": 55, "100 to 200": 9, "200 to 300": 2, "300 to 400": 5, "400 to 500": 7, "500 to 600": 9, "600 to 700": 0, "700 to 800": 3, "800 to 900": 2, "900 to 1000": 4, "over 1000": 3}, "percent_of_heat_by_branch": {"1": 15, "2": 19, "3": 9, "4": 4, "5": 2, "6": 1, "7 to 108": 51}, "modes_that_carry_the_most_heat": [{"branch": 3, "at": "q = (0, 0, 1/5)", "equivalent_wavevectors": 2, "frequency_cm-1": 33, "speed_km_per_s": 4.9, "lifetime_ps": 9.3, "percent_of_heat": 4.7}, {"branch": 2, "at": "q = (1/9, 0, 0)", "equivalent_wavevectors": 2, "frequency_cm-1": 24, "speed_km_per_s": 3.0, "lifetime_ps": 11, "percent_of_heat": 2.9}, {"branch": 1, "at": "q = (0, 1/3, 0)", "equivalent_wavevectors": 2, "frequency_cm-1": 26, "speed_km_per_s": 2.2, "lifetime_ps": 12, "percent_of_heat": 2.3}, {"branch": 2, "at": "q = (0, 0, 1/5)", "equivalent_wavevectors": 2, "frequency_cm-1": 22, "speed_km_per_s": 3.3, "lifetime_ps": 8.9, "percent_of_heat": 2.0}, {"branch": 2, "at": "q = (0, 1/3, 1/5)", "equivalent_wavevectors": 4, "frequency_cm-1": 31, "speed_km_per_s": 2.7, "lifetime_ps": 4.5, "percent_of_heat": 2.0}, {"branch": 3, "at": "q = (1/9, 0, 0)", "equivalent_wavevectors": 2, "frequency_cm-1": 48, "speed_km_per_s": 5.2, "lifetime_ps": 2.2, "percent_of_heat": 1.8}, {"branch": 1, "at": "q = (0, 1/3, 1/5)", "equivalent_wavevectors": 4, "frequency_cm-1": 29, "speed_km_per_s": 2.3, "lifetime_ps": 5.2, "percent_of_heat": 1.6}, {"branch": 2, "at": "q = (0, 1/3, 0)", "equivalent_wavevectors": 2, "frequency_cm-1": 34, "speed_km_per_s": 3.1, "lifetime_ps": 3.8, "percent_of_heat": 1.5}], "heat_capacity_weighted_anharmonic_linewidth_percent_of_frequency": 6.4, "that_linewidth_without_four_phonon_scattering_percent": 3.5, "cubic_forces_at_classical_thermal_displacements_percent_of_harmonic": 19, "four_phonon_percent_of_heat_carrying_phonons_scattering": 28, "tunnelling_percent_of_conductivity": 38}, "structure": {"cell": {"a": 4.505, "b": 10.923, "c": 10.41, "beta": 91.67}, "sites": [["Sr", "4e", 0.0294, 0.1926, 0.0138], ["P", "4e", 0.0698, 0.5125, 0.7834], ["P", "4e", 0.4358, 0.6519, 0.2071], ["O", "4e", 0.0175, 0.121, 0.6431], ["O", "4e", 0.0411, 0.5141, 0.6398], ["O", "4e", 0.1012, 0.6109, 0.1693], ["O", "4e", 0.395, 0.0279, 0.3306], ["O", "4e", 0.4695, 0.6732, 0.348], ["O", "4e", 0.4985, 0.2485, 0.8858]], "relaxed_in": "r²SCAN", "starting_structure": "a calculated one from the Materials Project"}, "ground_state": {"method": "r²SCAN", "program": "dft", "energy_above_hull_meV_per_atom": 7, "magnetic_order": "none"}, "notes_on_the_results": {"notes": ["The conductivity would be 31% higher without four-phonon scattering, and unchanged in the relaxation-time approximation.", "Our own correction for the longest sound waves, which phono3py's mesh samples poorly, gives 7% of the conductivity.", "The grains' walls are taken to scatter every phonon. The conductivity in grains includes 0.46 W/(m K) of tunnelling, which was calculated again with the walls' scattering added to the modes' widths. The values by axis within one grain include tunnelling.", "Tunnelling isn't calculated again for the mean values without four-phonon scattering and with one isotope of each element, but is held at 0.45 W/(m K).", "By the fitted force constants, the lowest optical mode at Γ is 48 cm⁻¹, moving the atoms mostly along a, with 47% of its kinetic energy on Sr, 32% on O and 22% on P (11% on P2 and 11% on P1); and the lowest mode of the waves that double the cell, at q = (0, 1/2, 0), is 36 cm⁻¹, moving the atoms mostly along a, with 43% of its kinetic energy on Sr, 34% on O and 23% on P (12% on P2 and 11% on P1). Under 40 cm⁻¹ the fit can be off by tens of cm⁻¹, and can hide a weak instability. A mode can be low because its atoms are heavy, so these shares needn't show which atom is held most loosely.", "At 600 K its phonons are strongly damped. Heat then also shifts their frequencies, which is left out, and can change the value by a third or more.", "A separate calculation of its harmonic spectrum, by frozen waves, found no imaginary mode at its own wavevectors.", "The remaining notes are on the crystal's structure and ground state.", "The crystal lies 7 meV per atom above another structure of this formula, a measured one (COD 8104077) in space group P2_1/c too but with its atoms arranged differently."]}, "run_times": {"this_property": ["Drawing of randomly displaced supercells: 3 s on 4 vCPUs (AMD EPYC).", "r²SCAN single point, 74 runs: from 9 s (108 atoms, 2 k-points) to 65 s (144 atoms, 4 k-points) on 16 vCPUs, summing to 24 min.", "r²SCAN DFPT permittivity and Born charges with their ground state (36 atoms, 20 k-points, further k-points of its own for the field's response): 30 s on 16 vCPUs (AMD EPYC).", "phono3py and FourPhonon, phonon Boltzmann transport with three-phonon scattering and randomly sampled four-phonon processes, after a fit of force constants to given forces (36 atoms, 135 three-phonon q-points): 14 min on 16 vCPUs (AMD EPYC).", "Together these used 10 vCPU-hours."]}}